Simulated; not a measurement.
{"formula": "C6H4N2S3", "space_group": "Cc", "property": "effective masses", "method": {"name": "r²SCAN+rVV10 without spin–orbit coupling or phonons, as the bare bands' conductivity masses, averaged over each edge's carriers at 300 K", "program": "The DFT code and BoltzTraP2 26.3.1"}, "notes": ["A carrier's mass is the harmonic mean over directions.", "The distance to the next band is the least at one k-point, among the states within 0.1 eV of the edge.", "Coordinates of k are in the reciprocal axes of the conventional cell.", "The remaining notes are on the crystal's structure and ground state.", "In a crystal of molecules, the gap in r²SCAN+rVV10 was typically 35 to 45% narrower than by G₀W₀ in our tests."], "values": {"electron_mass_mₑ": 4.6, "electron_masses_by_direction_mₑ": {"along a": 1.9, "normal to the ab plane": 13, "along b": 26}, "electron_density_of_states_mass_mₑ": 6.6, "effective_density_of_conduction_states_at_300_K_per_cm3": 4.3e+20, "conduction_bottom_at": "near k = (0.52, 0, 0.37)", "distance_to_the_next_conduction_band_eV": 0.0, "hole_mass_mₑ": 9.6, "hole_masses_by_direction_mₑ": {"along b": 5.6, "at 15° from the normal to the bc plane": 11, "at 15° from c": 22}, "hole_density_of_states_mass_mₑ": 13, "effective_density_of_valence_states_at_300_K_per_cm3": 1.2e+21, "valence_top_at": "near k = (0.28, 0, −0.33)", "distance_to_the_next_valence_band_eV": 0.0}, "structure": {"cell": {"a": 5.164, "b": 13.592, "c": 10.793, "beta": 93.84}, "sites": [["C", "4a", 0, 0.0081, 0], ["C", "4a", 0.0406, 0.2687, 0.692], ["C", "4a", 0.0914, 0.1544, 0.8353], ["C", "4a", 0.1588, 0.4053, 0.0738], ["C", "4a", 0.2209, 0.4876, 0.1427], ["C", "4a", 0.3256, 0.2103, 0.2537], ["H", "4a", 0.0159, 0.3502, 0.0926], ["H", "4a", 0.0965, 0.3074, 0.6105], ["H", "4a", 0.126, 0.4909, 0.725], ["H", "4a", 0.1753, 0.1569, 0.2294], ["N", "4a", 0.1902, 0.1921, 0.7378], ["N", "4a", 0.4143, 0.4552, 0.6017], ["S", "4a", 0.2513, 0.0585, 0.9184], ["S", "4a", 0.3097, 0.7113, 0.8775], ["S", "4a", 0.3481, 0.4, 0.951]], "relaxed_in": "r²SCAN+rVV10", "starting_structure": "a measured one from the Crystallography Open Database"}, "ground_state": {"method": "r²SCAN+rVV10", "program": "dft", "energy_above_hull_meV_per_atom": 288, "magnetic_order": "none"}, "notes_on_the_results": {"on_the_method": {"known_error": "We have no test on crystals of molecules or on bands as narrow as its electrons' and holes', whose masses depend strongly on the functional, and whose real carriers often hop as small polarons."}}, "run_times": {"this_property": ["r²SCAN+rVV10 single point with band energies, 6 runs (30 atoms, 30 k-points): from 7 s (bands at 2 k-points) to 42 s (bands at 320 k-points) on 16 vCPUs (AMD EPYC), summing to 2.6 min.", "BoltzTraP2, band interpolation and Boltzmann transport (30 atoms, 4 bands, 466 irreducible k-points): 5 s on 4 vCPUs (AMD EPYC).", "Together these used 42 vCPU-minutes."]}}